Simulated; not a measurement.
{"material": "amorphous SiO₂/largely crystalline HfO₂ with an oxide layer of 75% Zr and 25% Mg", "family": "dipole layers between amorphous silica and largely crystalline hafnia", "design": {"dopant": "Mg", "codopant": "Zr", "share": 75}, "added_cations_1e14_per_cm2": {"Mg": 1.81, "Zr": 5.44}, "method": "Learned potentials made this structure. NEP89 quenched the two films, and PET-MAD relaxed them, and then, with every mass set to 25 u, melted the middle of the stack at 5000 K, held it at 3200 K for 4.5 ps, cooled it to 1400 K in 9 ps and then to 100 K, and relaxed it. r²SCAN at 500 eV (PAW, Γ point, dipole correction) then relaxed it for up to 12 steps, towards 0.12 eV/Å. Atoms tagged 0 stayed where the potentials put them, and those tagged 2 moved as one body. The undoped stacks' and crystalline oxides' values were calculated beforehand in the DFT code, with the same PAW files. A threshold shift is the vacuum step of a blank, which is the same stack with a layer of HfO₂, less this stack's.", "check_against_measurements": "This method missed its check: for six elements, differences between mean shifts were 0.32 V off, where 0.25 was allowed and predicting no change gives 0.44. That supports a large change's direction, and not its size. The other quantities are unchecked. No measured shift was compared for Zr.", "limits": "There is no silicon channel, gate metal or fixed charge, and the layer was put at the interface by hand. The potentials have no explicit long-range electrostatics. PET-MAD's energies favour large dipoles more than r²SCAN's do, so it probably exaggerates differences between layers. The slab's free faces can set its gap. The melt's height is fixed by an assumed volume for each oxide, which the added thickness mostly repeats.", "note": "This is one small glass. Its step scatters from glass to glass by 0.6 to 1.2 V, depending on the layer, so only the mean of many is a prediction. A state's shares are as the DFT code divides it among the atoms, and another division would give other shares.", "zero_of_the_shifts": "The blank only adds HfO₂ to HfO₂, which should shift nothing, yet its vacuum step lies 0.26 ± 0.05 V from that of the stack with no layer, for an unknown cause. So the zero of these shifts is unsure by about that much, and those from the blank were mostly more negative than the measured ones. This layer's mean shift is negative from the blank and positive from the stack with no layer, so the calculation doesn't show which way it moves a threshold.", "threshold_shift_of_all_cells_V": {"mean": -0.092, "standard_error": 0.061, "cells": 128, "mean_from_the_stack_with_no_layer": 0.173}, "r2SCAN": {"vacuum_step_hafnia_less_silica_eV": -1.59, "slab_gap_eV": 4.129, "highest_filled_state_shares": {"O": 0.94, "Si": 0.0, "Hf": 0.06, "Zr": 0.0, "Mg": 0.0}, "lowest_empty_state_shares": {"O": 0.34, "Si": 0.01, "Hf": 0.08, "Zr": 0.57, "Mg": 0.0}, "threshold_shift_V": 0.499, "largest_force_left_eV_per_angstrom": 0.079, "dopants": {"Mg": {"effective_coordination_number": 4.85, "oxygen_bond_angstrom": 2.061, "share_of_its_oxygens_on_Si": 0.1, "share_of_its_oxygens_on_Hf": 0.9}, "Zr": {"effective_coordination_number": 4.97, "oxygen_bond_angstrom": 2.068, "share_of_its_oxygens_on_Si": 0.33, "share_of_its_oxygens_on_Hf": 0.62}}, "Si_O_Si_bridges": 44, "oxygens_on_one_Si": 8, "O_O_bonds": 0}, "structure_from_the_learned_potentials": {"cell_angstrom": [10.5, 10.5, 29.0], "elements": "O O O Si O O Si Si O O O O O O Si O O Si Si O O O Si O O Si Si Si Si O O O Si Si O O O O O O O O O Si O Si O O O O O O Si Si Si O Si O Si O Si O O Si O Si Si O O O O O O O Hf Hf O O O Hf O O O Hf O Hf Hf O O O O Hf O Hf O O Hf O Hf O Hf O O Hf O Hf O O O O O O Hf O O O O Hf Hf Hf O O O O O Hf O Hf O O O Hf Hf Hf O O Hf O Hf O O O O O O O Zr O Zr O Zr O O Zr Zr O O O Zr O Mg Mg O O O O", "tags": "0101010001001100011110011111000000101000011100110011001110000000111100112121111221111222211111112111122221221222211122112221111212112112212211211111111111111111111111", "positions_angstrom": [[1.491, 1.993, 8.754], [2.142, 4.146, 10.26], [9.067, 2.102, 5.248], [2.33, 10.444, 12.233], [9.126, 8.83, 7.406], [2.768, 6.072, 12.061], [10.117, 4.784, 8.13], [3.852, 3.66, 6.417], [1.049, 8.034, 7.472], [4.968, 8.434, 10.253], [8.272, 7.332, 5.405], [5.706, 0.946, 7.975], [7.56, 2.329, 9.428], [0.334, 10.187, 8.756], [5.2, 6.271, 7.032], [8.322, 10.027, 5.21], [3.523, 3.583, 7.977], [0.697, 0.926, 9.668], [2.279, 4.527, 11.852], [0.896, 4.238, 12.652], [6.277, 10.316, 12.686], [2.605, 4.09, 5.505], [10.39, 8.672, 8.408], [1.664, 0.401, 10.859], [7.225, 10.185, 9.815], [7.072, 3.401, 12.54], [10.289, 10.003, 13.699], [8.898, 2.947, 10.122], [1.323, 4.971, 5.879], [8.034, 4.657, 5.602], [4.728, 7.453, 6.026], [4.507, 6.543, 8.479], [7.152, 0.854, 8.726], [3.943, 8.838, 6.322], [2.497, 7.624, 9.966], [4.949, 4.838, 6.327], [9.704, 4.34, 9.648], [9.481, 3.463, 7.426], [6.614, 1.457, 5.529], [8.233, 0.871, 7.507], [0.058, 4.29, 5.14], [2.656, 8.851, 12.261], [3.454, 3.57, 12.457], [3.903, 7.9, 9.165], [1.112, 4.947, 7.507], [1.286, 8.006, 5.86], [9.947, 1.723, 10.288], [3.864, 2.237, 10.2], [4.82, 10.1, 5.895], [6.773, 6.34, 7.293], [8.428, 3.359, 11.626], [9.98, 8.002, 9.782], [9.26, 3.594, 5.809], [5.319, 1.043, 6.385], [2.738, 2.988, 9.254], [3.572, 0.979, 12.509], [4.234, 2.313, 11.781], [9.29, 6.03, 7.49], [9.034, 8.709, 5.781], [0.013, 8.662, 5.132], [8.076, 6.075, 6.409], [2.578, 8.879, 5.471], [1.52, 6.485, 5.382], [8.101, 0.973, 5.884], [5.218, 5.167, 15.004], [2.123, 7.466, 11.539], [9.746, 8.155, 11.383], [1.317, 0.245, 13.521], [3.565, 8.89, 7.901], [4.25, 2.17, 5.989], [0.538, 7.285, 11.893], [7.847, 2.983, 13.946], [6.92, 5.373, 23.162], [7.373, 9.218, 18.074], [4.208, 5.61, 23.262], [4.247, 9.46, 19.572], [4.903, 7.678, 18.903], [3.21, 9.237, 21.244], [4.442, 10.315, 17.666], [4.325, 1.708, 23.301], [8.232, 0.259, 23.304], [2.982, 4.916, 17.637], [5.891, 3.912, 19.79], [1.391, 0.479, 18.295], [5.864, 0.219, 19.779], [6.99, 7.301, 22.475], [1.426, 3.566, 21.693], [5.286, 7.323, 23.695], [0.006, 3.49, 23.281], [2.558, 0.646, 19.845], [0.343, 5.29, 18.159], [7.079, 3.72, 18.058], [8.842, 5.922, 13.97], [9.414, 5.613, 19.593], [8.274, 1.34, 20.962], [8.015, 6.796, 18.766], [9.582, 9.081, 23.097], [0.089, 5.095, 21.251], [3.993, 5.127, 19.549], [10.123, 10.407, 19.035], [6.336, 0.504, 17.787], [8.049, 8.059, 23.868], [8.335, 6.183, 21.331], [9.198, 5.11, 22.856], [5.715, 1.957, 21.868], [4.393, 4.114, 16.386], [2.739, 2.117, 22.22], [4.918, 5.397, 21.447], [8.619, 3.802, 19.43], [2.354, 5.023, 22.699], [3.003, 10.499, 23.461], [8.507, 9.014, 21.386], [6.41, 3.879, 21.714], [5.53, 2.616, 17.212], [0.033, 7.404, 19.934], [2.731, 3.848, 20.156], [10.281, 6.77, 23.341], [4.198, 8.937, 22.931], [6.381, 7.339, 17.548], [3.298, 9.063, 16.45], [4.655, 3.658, 23.776], [5.516, 0.018, 23.422], [8.043, 3.297, 22.76], [10.356, 8.595, 14.511], [2.743, 3.031, 15.778], [9.087, 8.7, 19.162], [6.812, 0.434, 15.72], [9.41, 1.802, 22.638], [7.713, 7.088, 15.913], [0.23, 0.353, 23.249], [5.694, 5.328, 17.679], [5.79, 9.648, 14.48], [6.852, 0.117, 21.796], [1.101, 3.849, 16.819], [2.39, 8.988, 18.454], [2.901, 7.351, 23.157], [1.712, 0.221, 21.728], [5.26, 8.277, 16.082], [1.318, 6.828, 21.95], [5.823, 8.772, 21.528], [0.332, 1.872, 21.08], [7.995, 1.727, 17.818], [0.86, 8.797, 22.064], [0.611, 2.347, 18.061], [10.355, 2.836, 15.398], [2.242, 7.386, 16.434], [9.918, 4.263, 13.962], [9.944, 9.618, 12.133], [1.532, 7.074, 18.287], [9.341, 0.521, 14.47], [6.715, 6.187, 14.141], [6.594, 4.92, 12.611], [0.375, 5.347, 15.457], [6.575, 8.976, 11.31], [8.414, 1.957, 15.634], [10.155, 7.973, 17.468], [8.206, 7.788, 11.607], [3.919, 10.169, 14.792], [9.75, 7.104, 15.624], [6.071, 7.887, 13.392], [9.398, 1.882, 19.417], [2.551, 1.193, 14.918], [8.084, 3.907, 16.377], [5.817, 2.457, 12.098], [1.901, 0.112, 16.406], [2.538, 6.532, 20.059]]}, "structure_after_r2SCAN": {"cell_angstrom": [10.5, 10.5, 29.0], "elements": "O O O Si O O Si Si O O O O O O Si O O Si Si O O O Si O O Si Si Si Si O O O Si Si O O O O O O O O O Si O Si O O O O O O Si Si Si O Si O Si O Si O O Si O Si Si O O O O O O O Hf Hf O O O Hf O O O Hf O Hf Hf O O O O Hf O Hf O O Hf O Hf O Hf O O Hf O Hf O O O O O O Hf O O O O Hf Hf Hf O O O O O Hf O Hf O O O Hf Hf Hf O O Hf O Hf O O O O O O O Zr O Zr O Zr O O Zr Zr O O O Zr O Mg Mg O O O O", "tags": "0101010001001100011110011111000000101000011100110011001110000000111100112121111221111222211111112111122221221222211122112221111212112112212211211111111111111111111111", "positions_angstrom": [[1.491, 1.993, 8.754], [2.15, 4.137, 10.223], [9.067, 2.102, 5.248], [2.271, 10.348, 12.188], [9.126, 8.83, 7.406], [2.718, 5.999, 12.069], [10.117, 4.784, 8.13], [3.852, 3.66, 6.417], [1.049, 8.034, 7.472], [4.902, 8.441, 10.251], [8.272, 7.332, 5.405], [5.706, 0.946, 7.975], [7.564, 2.322, 9.436], [0.291, 10.195, 8.738], [5.2, 6.271, 7.032], [8.322, 10.027, 5.21], [3.523, 3.583, 7.977], [0.687, 0.92, 9.652], [2.247, 4.455, 11.824], [0.847, 4.117, 12.557], [6.228, 10.228, 12.628], [2.605, 4.09, 5.505], [10.39, 8.672, 8.408], [1.641, 0.324, 10.809], [7.228, 10.161, 9.788], [6.981, 3.301, 12.437], [10.191, 9.893, 13.599], [8.907, 2.945, 10.116], [1.323, 4.971, 5.879], [8.034, 4.657, 5.602], [4.728, 7.453, 6.026], [4.507, 6.543, 8.479], [7.152, 0.854, 8.726], [3.943, 8.838, 6.322], [2.463, 7.543, 9.939], [4.949, 4.838, 6.327], [9.695, 4.344, 9.647], [9.481, 3.463, 7.426], [6.614, 1.457, 5.529], [8.233, 0.871, 7.507], [0.058, 4.29, 5.14], [2.598, 8.762, 12.224], [3.415, 3.481, 12.418], [3.865, 7.88, 9.155], [1.112, 4.947, 7.507], [1.286, 8.006, 5.86], [9.962, 1.733, 10.302], [3.817, 2.157, 10.158], [4.82, 10.1, 5.895], [6.773, 6.34, 7.293], [8.425, 3.337, 11.629], [9.973, 7.938, 9.736], [9.26, 3.594, 5.809], [5.319, 1.043, 6.385], [2.732, 2.973, 9.234], [3.504, 0.894, 12.474], [4.17, 2.217, 11.733], [9.29, 6.03, 7.49], [9.034, 8.709, 5.781], [0.013, 8.662, 5.132], [8.076, 6.075, 6.409], [2.578, 8.879, 5.471], [1.52, 6.485, 5.382], [8.101, 0.973, 5.884], [5.126, 4.994, 14.86], [2.072, 7.377, 11.509], [9.694, 8.059, 11.325], [1.217, 0.136, 13.442], [3.565, 8.89, 7.901], [4.25, 2.17, 5.989], [0.484, 7.195, 11.846], [7.682, 2.863, 13.859], [6.804, 5.146, 22.983], [7.236, 9.005, 17.919], [4.091, 5.383, 23.083], [4.098, 9.257, 19.397], [4.757, 7.483, 18.711], [3.087, 9.023, 21.074], [4.304, 10.119, 17.495], [4.208, 1.48, 23.123], [8.115, 0.031, 23.125], [2.837, 4.764, 17.469], [5.705, 3.648, 19.623], [1.238, 0.263, 18.122], [5.73, 0.002, 19.613], [6.873, 7.073, 22.297], [1.309, 3.339, 21.514], [5.17, 7.096, 23.516], [-0.111, 3.263, 23.102], [2.428, 0.418, 19.654], [0.207, 5.059, 17.996], [6.925, 3.523, 17.925], [8.71, 5.758, 13.81], [9.287, 5.386, 19.422], [8.156, 1.108, 20.785], [7.877, 6.554, 18.587], [9.466, 8.853, 22.918], [-0.032, 4.864, 21.067], [3.858, 4.908, 19.378], [9.976, 10.176, 18.849], [6.191, 0.304, 17.638], [7.932, 7.831, 23.69], [8.218, 5.956, 21.152], [9.082, 4.882, 22.677], [5.599, 1.729, 21.69], [4.262, 3.95, 16.225], [2.622, 1.889, 22.041], [4.802, 5.17, 21.268], [8.447, 3.587, 19.322], [2.237, 4.795, 22.52], [2.886, 10.272, 23.282], [8.391, 8.786, 21.208], [6.293, 3.651, 21.535], [5.386, 2.433, 17.019], [-0.101, 7.174, 19.75], [2.586, 3.628, 19.957], [10.165, 6.542, 23.163], [4.081, 8.709, 22.752], [6.254, 7.136, 17.393], [3.159, 8.843, 16.282], [4.539, 3.43, 23.597], [5.399, -0.21, 23.243], [7.926, 3.07, 22.581], [10.238, 8.473, 14.381], [2.608, 2.858, 15.64], [8.95, 8.472, 18.988], [6.697, 0.249, 15.594], [9.293, 1.574, 22.46], [7.582, 6.931, 15.744], [0.114, 0.125, 23.07], [5.535, 5.126, 17.544], [5.669, 9.483, 14.365], [6.735, -0.11, 21.617], [0.951, 3.655, 16.645], [2.262, 8.76, 18.273], [2.785, 7.123, 22.978], [1.595, -0.007, 21.549], [5.126, 8.067, 15.916], [1.201, 6.6, 21.771], [5.706, 8.544, 21.35], [0.211, 1.648, 20.892], [7.838, 1.542, 17.681], [0.743, 8.569, 21.886], [0.462, 2.124, 17.854], [10.204, 2.681, 15.221], [2.072, 7.189, 16.243], [9.788, 4.098, 13.773], [9.858, 9.543, 12.027], [1.404, 6.842, 18.111], [9.209, 0.391, 14.346], [6.588, 6.054, 13.984], [6.454, 4.804, 12.44], [0.226, 5.165, 15.294], [6.561, 8.909, 11.25], [8.274, 1.81, 15.515], [10.015, 7.733, 17.302], [8.164, 7.659, 11.54], [3.798, 9.992, 14.654], [9.627, 6.93, 15.445], [5.979, 7.768, 13.23], [9.266, 1.669, 19.245], [2.464, 1.029, 14.836], [7.972, 3.751, 16.277], [5.764, 2.321, 11.994], [1.766, -0.104, 16.25], [2.406, 6.315, 19.899]]}, "run_times": ["melt and quench of 2 cells with the learned potential PET-MAD, 64 runs (166 atoms): 2,265 to 5,915 s each on 4 vCPUs (AMD EPYC, Intel Xeon).", "r²SCAN relaxation, 128 runs (166 atoms): 116 to 1,186 s each on 16 vCPUs (AMD EPYC, Intel Xeon).", "HSE06 single point, 4 runs (166 atoms): 663 to 795 s each on 16 vCPUs (AMD EPYC, Intel Xeon)."]}